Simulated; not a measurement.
{"formula": "Ba2Ag3InGa4", "space_group": "P-4m2", "property": "Bader charges", "method": {"name": "r²SCAN, with Bader's analysis of the density", "program": "our DFT code", "known_error": "In our tests on over 100 crystals, our DFT code's and VASP's mean charges of an element differed by 0.01 e in the median, and by about 0.3 e at most, in perchlorates, where our DFT code's match a calculation with all the electrons."}, "notes": ["Sites are numbered by element in the order of the structure's list, and are given only where an element's atoms differ by 0.05 e or more.", "A Bader charge is not an oxidation state: in a salt it's usually smaller, and in an alloy it also counts how the atoms share the space.", "Our own script averages the atoms' charges, and gives any maximum of the density on a bond between two like atoms of a non-metal or metalloid to those atoms.", "Electrons between the atoms, as in an electride, count as an atom's unless the density has a maximum there."], "structure": {"cell": {"a": 4.613, "c": 11.266}, "sites": [["Ba", "2g", 0, 0.5, 0.2561], ["Ag", "1a", 0, 0, 0], ["Ag", "2g", 0, 0.5, 0.6229], ["In", "1b", 0.5, 0.5, 0], ["Ga", "1c", 0.5, 0.5, 0.5], ["Ga", "1d", 0, 0, 0.5], ["Ga", "2g", 0, 0.5, 0.8617]], "relaxed_in": "r²SCAN", "starting_structure": "a calculated one from the Alexandria database"}, "values": {"mean_charges_e": {"Ba": 1.26, "Ag": -0.6, "In": -0.08, "Ga": -0.16}, "charges_of_unlike_sites_e": {"Ag1": -0.47, "Ag2": -0.67, "Ga1": -0.02, "Ga2": -0.02, "Ga3": -0.29}, "mean_basin_volumes_Å3": {"Ba": 26.9, "Ag": 24.6, "In": 25.3, "Ga": 21.7}}, "ground_state": {"method": "r²SCAN", "program": "our DFT code", "energy_above_hull_meV_per_atom": 49, "magnetic_order": "none"}, "run_times": {"this_property": ["Our DFT code, r²SCAN single point with Bader charges (10 atoms, 384 k-points): 56 s on 4 vCPUs (Intel Xeon)."]}}